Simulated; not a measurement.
{"formula": "Rb2VBr4", "space_group": "I4/mmm", "property": "magnetic ground state among collinear orders", "method": {"name": "r²SCAN+U+rVV10 (U = 1 eV on V)", "program": "dft", "known_error": "On oxides and halides with a U in our tests, it told rightly whether a magnet has a net moment or is an antiferromagnet in 158 of 184, missed measured ordered moments by 0.3 μB on average, and gave an order to 10 of 11 that really have none. Its competing phases and elements may have used any of our builds. Put on one zero, their energies agreed within 0.13 meV per atom in nine of ten, but about one magnetic run in fifty ended in another state."}, "notes": ["The moments are spins alone, and a site's is that within a sphere whose radius is about 0.4 of its atom's shortest bond.", "In our tests on five chlorides and bromides, the gap in r²SCAN with a U was up to 1.5 eV too narrow."], "caution": "Some of these results are doubtful; see the notes after them.", "values": {"magnetic_order": "antiferromagnetic", "kind_of_order_is_decided_in_this_method": true, "net_moment_μB_per_formula_unit": 0.0, "site_moments_μB": {"V": [2.58, -2.58]}, "list_of_orders": [{"order": "the ground state's order (spins opposed in all of the V–V pairs at 5.25 Å and half at 9.19 Å)", "energy_meV_per_magnetic_atom": -27}, {"order": "spins opposed in half of the V–V pairs at 5.25 Å and half at 9.19 Å", "energy_meV_per_magnetic_atom": -14.1}, {"order": "parallel spins", "energy_meV_per_magnetic_atom": 0}, {"order": "spins opposed in none of the V–V pairs at 5.25 Å and all at 9.19 Å", "energy_meV_per_magnetic_atom": 0.0}]}, "structure": {"cell": {"a": 5.25, "c": 16.813}, "sites": [["Rb", "4e", 0, 0, 0.359], ["V", "2a", 0, 0, 0], ["Br", "4c", 0, 0.5, 0], ["Br", "4e", 0, 0, 0.1584]], "relaxed_in": "r²SCAN+U+rVV10 (U = 1 eV on V)", "starting_structure": "a calculated one from the Alexandria database"}, "ground_state": {"method": "r²SCAN+U+rVV10", "program": "dft", "energy_above_hull_meV_per_atom": 27}, "notes_on_the_results": {"notes": ["By their coarse meshes of k-points, the list's energies can be several meV off.", "Spins are opposed in all of the V–V pairs at 5.25 Å and in none at 7.42 Å. The spins form alternating (110) layers, 3.7 Å apart. The pairs that Br bridges at over 140° are V–Br–V at 5.25 Å (180°), all opposed.", "This is the lowest state found from five collinear starts. The list's distances and energies, per V, are from rougher runs with fewer k-points, on the structure relaxed from parallel spins. With the full k-points, and relaxed only where that promised a gain, this state lies 27 meV per V below parallel spins. Relaxing this order promised next to no gain, so its structure is the one to which the parallel start relaxed. The list leaves out the state without moments, which lies at +3118."]}}